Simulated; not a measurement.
{"step": "HCOOH* → COOH* + H*", "covered_by": "(EtCp)*, 3 in the cell, or 1.9 a nm²", "abbreviations": {"EtCp": "ethylcyclopentadienyl, C7H9"}, "face": "Ir(111)", "about": "Part of a network of reactions for the thermal atomic layer deposition of Ir on itself. The slab was cut from the crystal at rev-vdW-DF2's lattice (a = 3.859 Å), and is 11.1 Å thick, with its lowest 67% of atoms held. In rev-vdW-DF2's tests of this slab with Cl, CO and an adatom, a finer k-mesh than the energies' moved an energy of adsorption by up to 0.02 eV (1.0%), a wider cell (where the site was the same) by 0.05 eV (2.3%), and more held layers by 0.06 eV (2.9%), where the percentages are of those energies' mean size.", "method": "Plane-wave PAW DFT in our DFT code. rev-vdW-DF2 made the structures and vibrations, from starts that learned potentials proposed, and r²SCAN+rVV10, optB88-vdW and RPBE are single points on those structures. optB88-vdW is close kin to rev-vdW-DF2, so their agreement shows little. RPBE has no dispersion, so it binds large fragments too weakly, to the slab and to each other. A star marks what is adsorbed. Energies are electronic, with no zero-point energy unless they say so. PET-MAD ran with D3 dispersion. The slab is Ir150, with its lowest 100 atoms held, in a cell of 1.61 nm² by 30 Å, with a dipole correction. Its k-mesh is 2×2 shifted for structures and 3×3 shifted for energies, which are extrapolated from a Gaussian smearing of 0.2 eV. Each energy had a search for lower electronic states. rev-vdW-DF2's also tested for a magnet, and the other methods have spin only where it found one. In a bond or a structure the slab's atoms are marked (s) and the layer's (l), and z is from the slab's highest atom under the layer alone. Atoms count as bonded within 1.22 times the sum of their covalent radii plus 0.1 Å, and hollows of different stacking aren't told apart. Wavenumbers are with the slab held still, so by the reduced mass the stretch of a bond to one of its atoms is too low, by up to about half where that atom is much the lighter. The layer is held still too, so the stretch of a heavy atom's bond to one of its light atoms can be several times too low. The layer's copies are spectators, and whatever the equation names is added to them. Every structure has that same count, which stay whole on the slab but are arranged anew, and its energy is taken against the layer alone, as its own search arranged it, which needn't be the lowest way. What is added can squeeze the spectators into the rest of a small cell, which can cost more than on a wide face at this coverage. Only a metal atom that is added, bare or in a complex, may bond to spectators, and not if one of its ligands is their like. Any other bond to one counts as another species, and so as another step. Whether such a layer would form, or last at a process's temperature, isn't tested here. Each reactant and product is at its lowest found, in a cell of its own with the whole layer.", "the_layer_alone_in_rev-vdW-DF2": {"copies_by_their_bonds": {"C to 1 Ir (×5)": 3}}, "search": "The learned potential PET-MAD began 18 scans and 40 guesses with the bonds half made, tried tops in 96 further arrangements of the spectators, and refined the lowest. DFT tried 3 of its lowest paths, and a lower one may exist. Moves between sites, of the spectators too, are taken to be faster than the step.", "known_errors": ["Against 15 barriers of small molecules on Ru, Rh, Ir and NiAl, derived from measurements (three are those of functionals that match molecular beams, one of them RPBE), the mean absolute error was 0.41 eV (46% of the mean size) in rev-vdW-DF2, 0.50 (55%) in r²SCAN+rVV10, 0.35 (39%) in optB88-vdW and 0.16 (18%) in RPBE. On average rev-vdW-DF2 put the 7 from the gas 0.56 eV (77%) too low, the 5 splittings on the surface 0.29 eV (31%) too low and the 3 recombinations 0.28 eV (22%) too high. In rev-vdW-DF2, 29 differences between them of over 0.2 eV (0.87 on average) were 58% off, and 86% had the right sign. So rev-vdW-DF2 missed our pass mark (0.2 eV and 25%, with differences under 50% off and 85% right in sign). RPBE met it. Trends between faces are barely tested. No measured case had a halogen, a precursor or a large ligand, or was on Mo or a silicide.", "That check is of clean faces. Among spectators only two values were checked, water's binding among O on Ru and CO's barrier to burning among O on Rh (with 0.44 of a layer, against the measured 0.5), and the mean absolute error was 0.18 eV (20% of the mean size) in rev-vdW-DF2, 0.33 (37%) in r²SCAN+rVV10, 0.18 (21%) in optB88-vdW and 0.27 (30%) in RPBE. These are too few for a pass.", "A lower arrangement may exist. A fragment that is no step's reactant has seldom had such a start.", "Of 161 random states and tops on covered faces, a search twice as long from another seed found one lower by over 0.1 eV for 29 (18%), by 1.12 eV at most, and only a higher one for 25. It found one for 1 of the 2 that had none.", "In 14 random cases with no spin in the narrower cells, VASP's r²SCAN+rVV10 gave the saddles' heights over their two ends within 0.008 eV of this program's on average (1.0% of their mean size), and 0.04 eV at worst."], "outcome": "The top is a saddle that was converged on DFT's forces, with a negative curvature along its mode. DFT relaxations from its two sides gave the structures before and after it. Those could stop at 0.05 eV/Å, so either may be a shelf and no true minimum.", "top_above_the_reactants_eV": {"covered": {"rev-vdW-DF2": 0.55, "r²SCAN+rVV10": 0.42, "optB88-vdW": 0.61, "RPBE": 1.06, "range": "0.64 eV, 97% of their mean size (0.19 eV without RPBE)"}, "clean": {"rev-vdW-DF2": 0.65, "r²SCAN+rVV10": 0.65, "optB88-vdW": 0.7, "RPBE": 0.82}}, "top_above_the_free_molecule_eV": {"covered": {"rev-vdW-DF2": -0.06, "r²SCAN+rVV10": -0.28, "optB88-vdW": -0.1, "RPBE": 0.98, "range": "1.26 eV, 355% of their mean size (0.22 eV without RPBE)", "signs": "differ, but only by RPBE's"}, "clean": {"rev-vdW-DF2": -0.09, "r²SCAN+rVV10": -0.31, "optB88-vdW": -0.05, "RPBE": 0.76}}, "top_above_the_products_eV": {"covered": {"rev-vdW-DF2": 1.2, "r²SCAN+rVV10": 1.3, "optB88-vdW": 1.19, "RPBE": 1.8, "range": "0.61 eV, 44% of their mean size (0.11 eV without RPBE)"}, "clean": {"rev-vdW-DF2": 1.35, "r²SCAN+rVV10": 1.52, "optB88-vdW": 1.34, "RPBE": 1.37}}, "reaction_energy_eV": {"covered": {"rev-vdW-DF2": -0.65, "r²SCAN+rVV10": -0.88, "optB88-vdW": -0.58, "RPBE": -0.75, "range": "0.30 eV, 42% of their mean size (0.30 eV without RPBE)", "signs": "agree"}, "clean": {"rev-vdW-DF2": -0.7, "r²SCAN+rVV10": -0.87, "optB88-vdW": -0.64, "RPBE": -0.56}}, "rise_of_the_top_from_the_clean_face_eV": {"rev-vdW-DF2": 0.03, "r²SCAN+rVV10": 0.03, "optB88-vdW": -0.05, "RPBE": 0.22, "range": "0.27 eV, of values near zero (0.08 eV without RPBE)", "signs": "differ, but only by RPBE's"}, "rates": {"about": "By transition-state theory, at kT/h over the highest in free energy of the top and the two sides, with no tunnelling, diffusion or count of equivalent paths. Where two fragments meet, a constant is per site, and is to be multiplied by both coverages. The adsorbate's atoms vibrate harmonically on a rigid slab, with imaginary modes and those under 50 cm⁻¹ raised to that, which understates the entropy of what is loosely bound. They leave out the layer's own vibrations and the entropy of its arrangements.", "°C": [200, 300, 400], "forward": {"rev-vdW-DF2_zero_point_change_to_the_top_eV": -0.08, "rev-vdW-DF2_prefactor_over_the_top_at_300_°C_per_s": "4.3e+10", "log10_rate_constant_per_s": {"rev-vdW-DF2": [5.6, 6.5, 7.1], "r²SCAN+rVV10": [7.0, 7.6, 8.1], "optB88-vdW": [5.0, 6.0, 6.6], "RPBE": [0.2, 2.0, 3.3], "range": [6.8, 5.6, 4.8], "range_without_RPBE": [2.0, 1.6, 1.5]}}, "backward": {"rev-vdW-DF2_zero_point_change_to_the_top_eV": -0.01, "rev-vdW-DF2_prefactor_over_the_top_at_300_°C_per_s": "2.5e+12", "log10_rate_constant_per_s": {"rev-vdW-DF2": [-0.3, 1.9, 3.5], "r²SCAN+rVV10": [-1.3, 1.1, 2.8], "optB88-vdW": [-0.2, 2.0, 3.6], "RPBE": [-6.7, -3.4, -1.0], "range": [6.5, 5.4, 4.6], "range_without_RPBE": [1.1, 0.9, 0.8]}}, "from_the_gas": {"about": "Of an ideal gas that is trapped at every collision, and then either leaves or takes this step, on 15 sites a nm². It assumes a free way to where the path begins, which may be a ready hole in the layer, so the real chance may be orders of magnitude lower.", "collisions_per_site_and_s_at_10_Pa": [12000.0, 11000.0, 10000.0], "log10_chance_per_collision_if_the_way_in_is_free": {"rev-vdW-DF2": [-3.5, -3.7, -3.7], "r²SCAN+rVV10": [-1.2, -1.8, -2.1], "optB88-vdW": [-3.2, -3.4, -3.5], "RPBE": [-14.6, -12.8, -11.5], "range": [13.4, 11.0, 9.4], "range_without_RPBE": [2.3, 1.9, 1.6]}}}, "in_rev-vdW-DF2": {"apart": {"HCOOH*": "no bond to the slab", "H*": "H to 1 Ir", "COOH*": "O to 1 Ir; C to 1 Ir"}, "along_the_path": {"before": {"eV_against_the_top_on_the_structures_mesh": -0.25, "parting_C2–H3_Å": 1.1, "bonded": "O to 1 Ir; C to 1 Ir"}, "top": {"eV_against_the_top_on_the_structures_mesh": 0.0, "parting_C2–H3_Å": 1.21, "bonded": "O to 1 Ir; C to 1 Ir"}, "after": {"eV_against_the_top_on_the_structures_mesh": -1.04, "parting_C2–H3_Å": 2.58, "bonded": "O to 1 Ir; C to 1 Ir; H to 1 Ir"}}, "at_the_top": {"bonds_to_the_slab_Å": {"O1–Ir(s)": [2.09], "C2–Ir(s)": [2.13]}, "own_bonds_Å": {"O1–C2": 1.33, "C2–H3": 1.21, "C2–O4": 1.39, "O4–H5": 0.98}, "bader_charge_e": -0.47, "bader_charges_e": {"O1": -1.02, "C2": 1.04, "H3": -0.0, "O4": -1.04, "H5": 0.56}, "work_function_eV": {"the_layer_alone": 3.85, "with_it": 3.92}, "wavenumbers_cm-1": "201i 121 150 206 252 345 448 605 890 1011 1096 1163 1293 1738 3587", "to_the_nearest_spectators_Å": ["H3–H(l) 2.34", "O1–H(l) 2.44", "O1–H(l) 2.75"], "structure_Å": "O1 0.00 0.00 1.81; C2 0.20 -1.32 1.75; H3 -0.85 -1.88 1.58; O4 0.76 -1.85 2.90; H5 1.12 -1.09 3.40; Ir(s) -0.23 0.49 -0.21; Ir(s) 1.11 -1.88 -0.09; H(l) -2.34 -3.52 2.32; H(l) 1.59 1.77 2.33; H(l) -2.24 1.52 2.31"}}, "notes": ["HCOOH* is bound differently on the clean face (O to 1 Ir), so the two faces' values are of unlike states.", "Some of the clean face's values are from a cell of another width."], "doubts": ["The barrier to getting through the layer from the gas has no estimate here, and may be what limits this step."], "run_times": ["a search for a fragment's layers with the learned potential PET-MAD (262 atoms): 4,219 s on 16 vCPUs (AMD EPYC).", "anneals by molecular dynamics, and relaxations with a learned potential, and not DFT (198 atoms): 129 s on one shared H100.", "relaxations with a learned potential, and not DFT (198 atoms): 2 s on one shared H100.", "rev-vdW-DF2 relaxation of a slab in our DFT code, 4 runs (198 atoms): 288 to 540 s each on 16 vCPUs (AMD EPYC).", "a run of our DFT code that needed more memory, 2 runs (198 atoms): 354 to 375 s each on 16 vCPUs (AMD EPYC).", "rev-vdW-DF2 single point on a slab in our DFT code, with a search for lower electronic states, 3 runs (198 to 203 atoms): 757 to 1,664 s each on 32 vCPUs (AMD EPYC, Intel Xeon).", "a search for a fragment's poses with the learned potential PET-MAD (155 atoms): 1,364 s on 16 vCPUs (AMD EPYC).", "a search for a step's saddles with the learned potential PET-MAD, 2 runs (155 to 203 atoms): 1,966 to 4,394 s each on 16 vCPUs (AMD EPYC, Intel Xeon).", "a search for a fragment's poses among spectators with the learned potential PET-MAD (203 atoms): 879 s on 16 vCPUs (AMD EPYC).", "rev-vdW-DF2 search for a saddle and its ends in our DFT code, with the learned potential PET-MAD choosing the steps (203 atoms): 2,473 s on 16 vCPUs (AMD EPYC).", "r²SCAN+rVV10 single point on a slab in our DFT code, with a search for lower electronic states (198 atoms): 1,107 s on 16 vCPUs (AMD EPYC).", "optB88-vdW single point on a slab in our DFT code, with a search for lower electronic states (198 atoms): 340 s on 16 vCPUs (AMD EPYC).", "RPBE single point on a slab in our DFT code, with a search for lower electronic states (198 atoms): 311 s on 16 vCPUs (AMD EPYC).", "rev-vdW-DF2 single point on a slab in our DFT code, with a search for lower electronic states (198 atoms): 130 s on 16 vCPUs (AMD EPYC).", "r²SCAN+rVV10 single point on a slab in our DFT code, with a search for lower electronic states (203 atoms): 749 s on 32 vCPUs (Intel Xeon).", "optB88-vdW single point on a slab in our DFT code, with a search for lower electronic states (203 atoms): 173 s on 32 vCPUs (Intel Xeon).", "RPBE single point on a slab in our DFT code, with a search for lower electronic states (203 atoms): 133 s on 32 vCPUs (AMD EPYC).", "rev-vdW-DF2 force constants of an adsorbate by finite differences in our DFT code (203 atoms): 1,693 s on 16 vCPUs (AMD EPYC)."]}